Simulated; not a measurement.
{"conductor": "W (bcc)", "boundary": "Σ9 (114)[1-10] symmetric tilt boundary", "disorientation_deg": 38.9, "guest": "B", "series": ["The resistance that guests add to the Σ9 (114)[1-10] symmetric tilt boundary of W (bcc)", "The resistance that B adds to conductors' grain boundaries"], "method": "Landauer transmission at zero bias between two semi-infinite perfect crystals, from plane-wave PAW DFT in our DFT code, in r²SCAN, PBEsol, LAK (the meta-GGA of Lebeda, Aschebrock and Kümmel) and PBEsol+SOC (with spin–orbit coupling), all on one structure. The junction's potential comes from a slab of 66 atoms, with about 15 Å or more of each crystal, k-points that span 38 Å or more, a Gaussian smearing of 0.1 eV and no search for lower electronic states. Each crystal's potential comes from a bulk run of its own. The plane waves fade out smoothly around 330 eV in r²SCAN, 330 eV in PBEsol, 570 eV in LAK and 330 eV in PBEsol+SOC. The conductance per area, G, is averaged over the electrons' energies at 300 K, with the atoms at rest, and is summed over 1,497 inequivalent k-points in r²SCAN, which the program refined. With G₁ and G₂ the perfect crystals' ballistic conductances, the specific resistance is 1/G − (1/G₁ + 1/G₂)/2, a formula that takes the arriving electrons' directions to be randomised. 1 fΩ m² is 10⁻¹⁵ Ω m². Those sizes and methods are of the cell with 4.69 guests per nm². The clean boundary has the same cutoffs, in its own repeat.", "structure_found_by": "The clean boundary is flat, ordered and at 0 K. 4,197 trials on interatomic potentials, ranked by the learned potential PET-MAD, proposed its forms. r²SCAN relaxed the best in a periodic bicrystal, whose boundaries are about 13 Å apart, and this is the lowest that ended soundly, or the simplest that ties with it. It was then set between two perfect crystals at r²SCAN's lattice, which were held at the offset of that bicrystal's grains, and r²SCAN relaxed the 19 Å between them again, in a slab with about 7 Å or more of each. At 1.17 guests per nm², a learned potential proposed the guest's sites, r²SCAN relaxed 4 of them, and the lowest sound one was taken. Each denser cell starts from that site in a smaller repeat, with no new search, so it needn't be the lowest form at its coverage, and whether it would form wasn't calculated. Every cell was relaxed as a bicrystal with guests at one of its two boundaries, whose grains could part and slide, and then between perfect crystals as the clean one was. The guests are an ordered array, and not a random one. The dilute guest had no moment over 0.1 μB, so no cell has spin.", "tests": "On 15 ordered grain boundaries in 11 conductors, 25 Å of each crystal in the slab changed the resistance by at most 0.5%. Relaxing a region about 10 Å thicker around each of those boundaries changed its resistance by at most 2%. As a second code, SIESTA with TBtrans repeated 200 of our smaller ordered boundaries in PBEsol, on the same structures and by the same formula. Of those, 95 had a guest, and 183 were drawn at random. It gave no result on 2 more. Our DFT code's whole resistance differed from SIESTA's by a median 1.3%, and by at most 20%. In seven null tests, in which the guest was the host's own atom in a shaken supercell, the resistance came within 1.5% of the clean boundary's, and our margin for a real change is twice that. Without the refined run, what the guests add in the main method moved by a median 0.2% of the clean boundary's resistance, and by at most 3%, in 51 cells of 19 cases. A null test at copper's coherent twin was then 3.6% off, so without that run the margin is 7% at a boundary that reflects under a tenth.", "lab_check": "We found no usable measurement of what a known amount of an impurity adds to a boundary's resistance. On elemental metals' clean boundaries this method missed its lab check, as in earlier studies, since real polycrystals resisted up to several times as much.", "the_dilute_site": {"about": "In r²SCAN, PBEsol and RPBE, on r²SCAN's structures, scaled to each method's lattice, at a fixed length and at 0 K. A negative energy favours the boundary over the guest's lowest site in the bulk. In 20 tests, twice the area moved such an energy by about 0.04 eV on average (3 to 6% of the mean size), and by 0.2 eV at most. The lab check above isn't of these energies.", "sort": "an added atom", "distance_from_the_boundary's_plane_A": 0.07, "segregation_energy_eV": {"r²SCAN": -4.23, "PBEsol": -4.15, "RPBE": -3.87}}, "by_coverage": [{"guests_per_nm2": 1.17, "guests'_spacing_along_their_rows_and_between_those_A": [9.0, 9.5], "doubts": ["Some of these results are doubtful; see the notes after them."], "results": {"r²SCAN": {"specific_resistance_fOhm_m2": 1.31, "conductance_per_fOhm_m2": 0.4064, "perfect_crystal's_ballistic_conductance_per_fOhm_m2": 0.87, "percent_of_channels_reflected": 53.3, "program's_estimate_of_the_k_sum's_error_in_the_conductance_percent": 0.8}, "PBEsol": {"specific_resistance_fOhm_m2": 1.21, "conductance_per_fOhm_m2": 0.4421, "perfect_crystal's_ballistic_conductance_per_fOhm_m2": 0.953, "percent_of_channels_reflected": 53.6, "program's_estimate_of_the_k_sum's_error_in_the_conductance_percent": 0.9}, "LAK": {"specific_resistance_fOhm_m2": 1.49, "conductance_per_fOhm_m2": 0.3573, "perfect_crystal's_ballistic_conductance_per_fOhm_m2": 0.766, "percent_of_channels_reflected": 53.4, "program's_estimate_of_the_k_sum's_error_in_the_conductance_percent": 0.8}, "PBEsol+SOC": {"specific_resistance_fOhm_m2": 1.57, "conductance_per_fOhm_m2": 0.3563, "perfect_crystal's_ballistic_conductance_per_fOhm_m2": 0.807, "percent_of_channels_reflected": 55.9, "program's_estimate_of_the_k_sum's_error_in_the_conductance_percent": 0.9}}, "clean_boundary's_specific_resistance_fOhm_m2": {"r²SCAN": 1.32, "PBEsol": 1.22, "LAK": 1.54, "PBEsol+SOC": 1.6}, "added_resistance_fOhm_m2": {"r²SCAN": -0.01, "PBEsol": -0.01, "LAK": -0.05, "PBEsol+SOC": -0.03}, "added_as_percent_of_the_clean": {"r²SCAN": -1, "PBEsol": -1, "LAK": -3, "PBEsol+SOC": -2}, "agreement": "The change is within our margin of 3% in some of the methods.", "in_r²SCAN": {"guest's_neighbours_within_1.25_times_its_shortest_bonds_A": {"W": [2.27, 2.27, 2.28, 2.29, 2.29, 2.29, 2.33]}, "widening_over_the_clean_boundary_A": 0.05, "grains'_slide_from_the_start_A": 0.01, "largest_change_in_a_distance_under_3.5_A_from_the_start_A": 0.03, "guest's_Bader_charge_e": -1.21}, "notes_on_the_results": {"doubts": ["In r²SCAN and PBEsol and LAK and PBEsol+SOC this cell or the clean one lacks the second, refined self-consistent run, so their difference is less sure.", "In the transmission's longer slab r²SCAN leaves a force of 0.12 eV/Å on a relaxed atom."]}}, {"guests_per_nm2": 2.35, "guests'_spacing_along_their_rows_and_between_those_A": [5.3, 8.1], "doubts": ["Some of these results are doubtful; see the notes after them."], "results": {"r²SCAN": {"specific_resistance_fOhm_m2": 1.25, "conductance_per_fOhm_m2": 0.4175, "perfect_crystal's_ballistic_conductance_per_fOhm_m2": 0.87, "percent_of_channels_reflected": 52.0, "program's_estimate_of_the_k_sum's_error_in_the_conductance_percent": 0.7}, "PBEsol": {"specific_resistance_fOhm_m2": 1.17, "conductance_per_fOhm_m2": 0.4508, "perfect_crystal's_ballistic_conductance_per_fOhm_m2": 0.952, "percent_of_channels_reflected": 52.6, "program's_estimate_of_the_k_sum's_error_in_the_conductance_percent": 0.7}, "LAK": {"specific_resistance_fOhm_m2": 1.4, "conductance_per_fOhm_m2": 0.3694, "perfect_crystal's_ballistic_conductance_per_fOhm_m2": 0.766, "percent_of_channels_reflected": 51.8, "program's_estimate_of_the_k_sum's_error_in_the_conductance_percent": 0.7}, "PBEsol+SOC": {"specific_resistance_fOhm_m2": 1.49, "conductance_per_fOhm_m2": 0.3659, "perfect_crystal's_ballistic_conductance_per_fOhm_m2": 0.808, "percent_of_channels_reflected": 54.7, "program's_estimate_of_the_k_sum's_error_in_the_conductance_percent": 0.8}}, "clean_boundary's_specific_resistance_fOhm_m2": {"r²SCAN": 1.32, "PBEsol": 1.22, "LAK": 1.54, "PBEsol+SOC": 1.6}, "added_resistance_fOhm_m2": {"r²SCAN": -0.08, "PBEsol": -0.06, "LAK": -0.14, "PBEsol+SOC": -0.1}, "added_as_percent_of_the_clean": {"r²SCAN": -6, "PBEsol": -5, "LAK": -9, "PBEsol+SOC": -6}, "agreement": "All 4 methods with a value have it lower the resistance, by 5% to 9%.", "in_r²SCAN": {"guest's_neighbours_within_1.25_times_its_shortest_bonds_A": {"W": [2.26, 2.28, 2.28, 2.29, 2.29, 2.3, 2.31]}, "widening_over_the_clean_boundary_A": 0.08, "grains'_slide_from_the_start_A": 0.04, "largest_change_in_a_distance_under_3.5_A_from_the_start_A": 0.07, "guest's_Bader_charge_e": -1.2}, "notes_on_the_results": {"doubts": ["In r²SCAN and PBEsol and LAK and PBEsol+SOC this cell or the clean one lacks the second, refined self-consistent run, so their difference is less sure.", "In the transmission's longer slab r²SCAN leaves a force of 0.11 eV/Å on a relaxed atom."]}}, {"guests_per_nm2": 4.69, "guests'_spacing_along_their_rows_and_between_those_A": [4.5, 4.8], "doubts": ["Some of these results are doubtful; see the notes after them."], "results": {"r²SCAN": {"specific_resistance_fOhm_m2": 1.56, "conductance_per_fOhm_m2": 0.3685, "perfect_crystal's_ballistic_conductance_per_fOhm_m2": 0.869, "percent_of_channels_reflected": 57.6, "program's_estimate_of_the_k_sum's_error_in_the_conductance_percent": 0.6}, "PBEsol": {"specific_resistance_fOhm_m2": 1.45, "conductance_per_fOhm_m2": 0.3994, "perfect_crystal's_ballistic_conductance_per_fOhm_m2": 0.951, "percent_of_channels_reflected": 58.0, "program's_estimate_of_the_k_sum's_error_in_the_conductance_percent": 0.7}, "LAK": {"specific_resistance_fOhm_m2": 1.75, "conductance_per_fOhm_m2": 0.3266, "perfect_crystal's_ballistic_conductance_per_fOhm_m2": 0.765, "percent_of_channels_reflected": 57.3, "program's_estimate_of_the_k_sum's_error_in_the_conductance_percent": 0.7}, "PBEsol+SOC": {"specific_resistance_fOhm_m2": 1.58, "conductance_per_fOhm_m2": 0.3546, "perfect_crystal's_ballistic_conductance_per_fOhm_m2": 0.807, "percent_of_channels_reflected": 56.0, "program's_estimate_of_the_k_sum's_error_in_the_conductance_percent": 0.7}}, "clean_boundary's_specific_resistance_fOhm_m2": {"r²SCAN": 1.32, "PBEsol": 1.22, "LAK": 1.54, "PBEsol+SOC": 1.6}, "added_resistance_fOhm_m2": {"r²SCAN": 0.24, "PBEsol": 0.23, "LAK": 0.21, "PBEsol+SOC": -0.02}, "added_as_percent_of_the_clean": {"r²SCAN": 18, "PBEsol": 19, "LAK": 14, "PBEsol+SOC": -1}, "agreement": "The change is within our margin of 3% in some of the methods.", "in_r²SCAN": {"guest's_neighbours_within_1.25_times_its_shortest_bonds_A": {"W": [2.24, 2.25, 2.25, 2.29, 2.29, 2.3, 2.3]}, "widening_over_the_clean_boundary_A": 0.12, "grains'_slide_from_the_start_A": 0.08, "largest_change_in_a_distance_under_3.5_A_from_the_start_A": 0.31, "guest's_Bader_charge_e": -1.24}, "notes_on_the_results": {"doubts": ["The methods differ by more than twofold on what the guest adds, so its size is unsettled.", "In r²SCAN and PBEsol and LAK and PBEsol+SOC this cell or the clean one lacks the second, refined self-consistent run, so their difference is less sure.", "In the transmission's longer slab r²SCAN leaves a force of 0.11 eV/Å on a relaxed atom."]}}], "the_boundary": {"about": "In r²SCAN, for the clean boundary in the periodic bicrystal. A bond joins atoms within 3.83 Å. An atom is disturbed if its neighbours lie, as a root mean square, over a tenth of the shortest bond from their places in either grain.", "lattice_constants_A": [3.169, 3.169, 3.169], "energy_J_m2": 2.654, "excess_volume_A3_per_A2": 0.35, "repeat's_area_A2": 21.3, "the_boundary's_plane_is": "no mirror or glide plane", "disturbed_atoms_per_nm2": 28.2, "net_bonds_missing_per_nm2": 14.1, "shortest_distances_A": {"bicrystal": {"W–W": 2.59}, "bulk": {"W–W": 2.74}}}, "structure_at_4.69_guests_per_nm2": {"guest's_place_among_the_atoms_between_counted_from_0": 12, "repeat_in_the_plane_A": [[4.4816, 0.0, 0.0], [-2.2408, 4.7535, 0.0]], "lower_crystal": {"fills_the_heights_below_A": 3.243, "vectors_A": [[-4.4816, 0.0, 0.0], [-2.2408, -4.7535, 0.0], [2.2408, 2.1127, 0.7469]], "atoms_A": [["W", 1.12, 2.423, 6.604]]}, "atoms_between_A": [["W", 1.12, 3.477, 3.613], ["W", 1.12, 0.835, 4.36], ["W", -1.121, 2.949, 5.108], ["W", 3.361, 0.309, 5.854], ["W", 1.12, 2.421, 6.613], ["W", -1.121, 4.537, 7.35], ["W", 3.361, 1.9, 8.094], ["W", 1.12, 4.007, 8.837], ["W", 1.12, 1.351, 9.594], ["W", -1.121, 3.495, 10.349], ["W", 3.361, 0.816, 11.018], ["W", 1.12, 2.972, 11.8], ["B", 3.361, 0.044, 13.187], ["W", 3.361, 2.285, 13.188], ["W", 1.12, 0.223, 13.182], ["W", 1.12, 2.973, 14.576], ["W", 3.361, 0.816, 15.357], ["W", -1.121, 3.496, 16.029], ["W", 1.12, 1.351, 16.778], ["W", 1.12, 4.01, 17.539], ["W", 3.361, 1.902, 18.28], ["W", -1.121, 4.54, 19.028], ["W", 1.12, 2.421, 19.759], ["W", 3.361, 0.308, 20.524], ["W", -1.121, 2.948, 21.267], ["W", 1.12, 0.836, 22.017]], "upper_crystal": {"fills_the_heights_above_A": 22.383, "vectors_A": [[4.4816, 0.0, 0.0], [2.2408, 4.7535, 0.0], [-2.2408, -2.1127, 0.7469]], "atoms_A": [["W", 1.12, 2.422, 19.769]]}}, "run_times": ["r²SCAN relaxation between two leads, in our DFT code, 2 runs (43 to 44 atoms): 42 to 203 s each on 16 vCPUs (AMD EPYC, AMD EPYC 9755).", "r²SCAN relaxation of a bicrystal and its third vector, in our DFT code, 2 runs (136 to 137 atoms): 104 to 125 s each on 32 vCPUs (AMD EPYC, Intel Xeon).", "r²SCAN relaxation between two leads, in our DFT code, 2 runs (87 to 173 atoms): 254 to 299 s each on 32 vCPUs (Intel Xeon).", "r²SCAN transmission in our DFT code, 2 runs (131 to 261 atoms): 2,642 to 7,749 s each on 32 vCPUs (Intel Xeon).", "PBEsol transmission in our DFT code, 2 runs (131 to 261 atoms): 3,532 to 5,259 s each on 32 vCPUs (AMD EPYC, Intel Xeon).", "LAK transmission in our DFT code, 2 runs (131 to 261 atoms): 3,882 to 24,635 s each on 32 vCPUs (Intel Xeon).", "PBEsol+SOC transmission in our DFT code, 2 runs (131 to 261 atoms): 933 to 1,678 s each on one H100.", "r²SCAN transmission in our DFT code, 2 runs (65 to 66 atoms): 1,376 to 2,126 s each on 16 vCPUs (AMD EPYC 9755, Intel Xeon 6975P-C).", "PBEsol transmission in our DFT code, 2 runs (65 to 66 atoms): 1,650 to 2,668 s each on 16 vCPUs (AMD EPYC 9755, Intel Xeon Platinum 8375C).", "LAK transmission in our DFT code, 2 runs (65 to 66 atoms): 1,967 to 3,957 s each on 16 vCPUs (AMD EPYC 9755, Intel Xeon).", "PBEsol+SOC transmission in our DFT code, 2 runs (65 to 66 atoms): 4,596 to 13,487 s each on 32 vCPUs (Intel Xeon).", "r²SCAN relaxation of a bicrystal and its third vector, in our DFT code, 4 runs (34 to 69 atoms): 36 to 150 s each on 16 vCPUs (AMD EPYC 9R45, Intel Xeon, Intel Xeon 6975P-C)."]}